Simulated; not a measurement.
{"material": "amorphous Hf₉₃Ge₇ oxide", "nominal_atomic_percent": {"Ge": 2.33, "Hf": 31.0, "O": 66.67}, "how_its_cells_were_made": "The learned potential PET-MAD-S 1.6 cooled 6 melts of about 100 atoms (starting temperature 4200 to 4500 K) at 92 to 99 K/ps, with its pressure corrected to DFT's, to 45% of their starting temperature, and then to 300 K in a few ps. VASP, in r²SCAN+rVV10 without spin, then relaxed each glass's atoms and volume at 0 K. Springs kept the hot anions from pairing. So fast a quench leaves more disorder than a real glass has, and the composition may really crystallise or unmix.", "cell": "Number 5 of 6. One cell's values scatter about the glass's.", "atoms_in_the_cell": {"Ge": 3, "Hf": 31, "O": 68}, "structure": {"method": "A learned potential's quench, last relaxed in r²SCAN+rVV10 by our DFT code.", "cubic_cell_side_angstrom": 10.796, "positions_angstrom": {"Ge": [[0.13, 8.47, 7.4], [5.37, 9.82, 5.39], [1.59, 2.33, 9.6]], "Hf": [[10.09, 5.8, 9.27], [2.78, 7.91, 1.59], [2.52, 9.46, 9.08], [1.22, 4.35, 6.48], [7.72, 5.78, 3.89], [8.28, 9.01, 3.33], [0.41, 6.44, 4.11], [10.58, 3.46, 1.61], [5.38, 0.15, 2.37], [5.94, 2.11, 7.03], [8.66, 10.3, 8.47], [3.49, 2.14, 4.71], [8.35, 1.96, 4.13], [2.53, 5.89, 9.17], [2.59, 0.7, 1.33], [8.67, 6.8, 1.0], [5.07, 5.33, 7.27], [4.92, 3.39, 9.85], [5.86, 0.39, 9.99], [2.76, 4.39, 1.59], [1.98, 9.21, 5.25], [8.83, 2.21, 9.81], [8.71, 4.28, 6.81], [5.68, 6.24, 1.54], [5.51, 8.01, 9.63], [10.48, 9.46, 0.17], [6.9, 3.29, 1.68], [0.34, 1.27, 6.58], [4.02, 5.37, 4.37], [7.56, 7.45, 6.75], [10.66, 0.19, 3.49]], "O": [[9.1, 0.08, 10.36], [0.76, 7.64, 5.88], [0.65, 10.7, 1.62], [0.03, 2.6, 10.41], [7.23, 5.45, 5.91], [9.18, 8.73, 1.54], [8.22, 3.83, 3.5], [6.07, 6.95, 8.01], [4.59, 7.68, 0.66], [6.17, 3.81, 8.1], [4.49, 1.32, 0.61], [8.73, 2.72, 1.02], [9.9, 5.2, 0.4], [3.67, 1.1, 3.06], [1.73, 2.6, 1.54], [6.46, 1.85, 3.03], [3.93, 9.11, 4.8], [0.39, 10.01, 6.5], [1.78, 2.67, 5.5], [1.75, 7.92, 3.38], [6.95, 9.43, 9.25], [9.68, 0.93, 5.25], [9.79, 1.17, 8.13], [7.26, 1.08, 8.43], [9.68, 7.61, 10.2], [10.25, 2.24, 3.15], [5.0, 4.22, 1.0], [6.32, 9.89, 3.87], [2.1, 0.67, 10.09], [4.55, 5.34, 9.36], [8.59, 0.2, 3.07], [0.17, 9.61, 8.94], [3.04, 5.02, 7.35], [10.32, 3.16, 6.57], [4.73, 1.74, 8.67], [1.64, 8.73, 0.14], [7.49, 5.16, 1.51], [3.69, 6.19, 2.54], [2.02, 5.43, 4.92], [9.49, 6.41, 2.95], [0.97, 4.92, 2.5], [5.85, 5.2, 3.41], [10.18, 9.12, 3.99], [2.31, 6.03, 0.39], [6.48, 10.39, 0.91], [7.07, 7.4, 2.53], [4.42, 9.87, 9.62], [7.62, 2.61, 5.99], [3.47, 7.65, 8.99], [10.2, 5.33, 5.53], [4.8, 6.52, 5.71], [1.67, 2.25, 7.89], [8.92, 3.92, 8.82], [0.84, 7.16, 8.45], [0.83, 4.72, 8.59], [1.62, 0.3, 4.57], [2.8, 3.55, 10.18], [8.87, 6.17, 7.74], [4.71, 3.5, 5.82], [2.69, 9.53, 7.16], [3.49, 3.64, 3.39], [3.58, 9.77, 1.84], [8.01, 7.64, 4.85], [9.12, 8.65, 7.34], [6.5, 9.3, 6.57], [4.96, 0.79, 5.71], [6.69, 2.48, 10.53], [6.88, 6.93, 10.71]]}}, "density": {"method": "The volume that VASP's r²SCAN+rVV10 gave after the learned potential's quench.", "known_error": "It was 4% from the measured density (root mean square) in 45 oxide glasses and dense films.", "g_per_cm3": 9.02}, "thermal_conductivity": {"method": "Calculated by the harmonic theory of Allen and Feldman, in r²SCAN+rVV10 without spin, by our plane-wave PAW DFT code. That relaxed the cell's atoms again at its volume, to 0.003 eV/Å, and found its force constants by perturbation theory, at 500 eV and Γ. They were interpolated to 4×4×4 wavevectors, with the long-ranged forces of the Born charges. A mode's diffusivity sums its couplings to the others by the heat flux, and we gave that sum's delta function a Gaussian's standard deviation of 1.1 meV, which is four spacings of the lower half of the modes. The modes have Bose–Einstein statistics, and the structure is frozen at every temperature. Anharmonicity, the long free paths of sound waves, any electrons' heat and a film's interfaces are left out.", "known_error": "It usually reads low, and it failed its check on films. For about 55 bulk oxide glasses at room temperature, it gave a median 0.8 of the measured value, and 0.65 to 1.1 for eight in ten. About a quarter of those were measured as diffusivities, which we multiplied by our own heat capacities. For 19 oxide and nitride films the median was 0.8 too, but that range was 0.5 to 1.6, and it predicted the changes between one laboratory's films no better than assuming none. In–Zn and In–Ga–Zn oxides read 0.45 to 0.75, and no oxide of Hf or Zr could be checked. Other temperatures are nearly unchecked, and the cold values can be much lower still, as Si₃N₄'s was at 100 K.", "at_300_k_w_per_m_k": 0.832, "along_x_y_and_z_at_300_k_w_per_m_k": [0.833, 0.796, 0.866], "by_temperature_w_per_m_k": {"100 K": 0.41, "150 K": 0.564, "200 K": 0.682, "250 K": 0.769, "300 K": 0.832, "400 K": 0.911, "500 K": 0.956, "600 K": 0.983}}, "dielectric_response": {"method": "Perturbation theory in r²SCAN+rVV10 by our DFT code, on a shifted 2×2×2 mesh, with the ions' part from the harmonic modes at Γ. One soft mode can dominate that part in a cell.", "known_error": "These weren't themselves checked against measurements. In 356 oxide cells both constants were a median 2% above those of a method in VASP, whose static constant erred by about 25% against measured oxides. That one was 1.6 to 1.8 times too high for five of nine films with much La or Zr, and only 0.4 to 0.6 of the four highest measured constants, those of Nb₂O₅, SrTa₂O₆, LaLuO₃ and a bismuth borate.", "electronic_dielectric_constant": 4.3, "static_dielectric_constant": 19.9, "mean_born_charges_e": {"Ge": 3.87, "Hf": 5.01, "O": -2.45}}, "run_times": ["r²SCAN+rVV10 relaxation, perturbation theory with a field and Allen–Feldman sums in our DFT code (102 atoms): 874 s on 16 vCPUs (AMD EPYC)."]}